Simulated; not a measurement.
{"formula": "HfNiPtGa", "space_group": "F-43m", "property": "optical response and colour of a metal", "method": {"name": "r²SCAN", "program": "dft", "known_error": "In our tests on 21 metals, its reflectance near 633 nm missed the measured one by 4 percentage points in the median, but by 19 to 28 in copper, TiN and AuAl₂, and in an earlier test by 38 in VN."}, "notes": ["The spectrum is that of independent particles, without local fields or spin–orbit coupling. The free electrons' damping isn't calculated, but taken as 0.1 eV. The transitions between bands are smeared by 0.1 eV, and their lifetimes, which would smooth peaks and dips, are left out.", "A reflectance is a flat surface's at normal incidence, and the colour is that of its mirror reflection in daylight. They and ε are means over polarisations. The film is free-standing and has that mean ε, and the sunlight is AM1.5G. The sphere is far smaller than the wavelength, and a value for a range is a mean over photon energy. The dip is the lowest clear local minimum from 390 to 750 nm, and its place is only rough.", "The lowest plasmon is taken as the first energy at which ε₁ rises through zero with an ε₂ under 2, or under 5 if that zero is sharp. The strongest peak of energy loss can lie far higher. Over 8 eV ε₁ often grazes zero, so the plasmon can be many eV wide, and another zero could have counted. Its energy hasn't been tested against measurement."], "values": {"unscreened_plasma_energy_of_free_electrons_eV": 4.67, "lowest_plasmon_eV": 14.59, "interband_onset_eV": null, "reflectance_percent": {"450 nm": 43, "550 nm": 45, "633 nm": 40, "650 nm": 39}, "permittivity_at_633_nm": {"ε1": 5.8, "ε2": 12}, "dip_in_reflectance": {"wavelength_nm": 670, "reflectance_percent": 39}, "interband_ε2": {"0.5 eV": 46, "0.75 eV": 49, "1 eV": 32, "1.25 eV": 17, "1.5 eV": 11, "2 eV": 13, "3 eV": 13, "5 eV": 13}, "colour_CIELAB": {"L*": 72, "a*": -1, "b*": 1, "C*": 1}, "sunlight_absorbed_by_an_opaque_piece_percent": 46, "daylight_through_a_10_nm_film_percent": 31, "absorption_of_a_small_sphere_in_water_um2_per_um3": {"400 to 700 nm": 15, "700 to 1350 nm": 8.6}, "mean_interband_ε2_from_800_to_2500_nm": 30}, "structure": {"cell": {"a": 6.247}, "sites": [["Hf", "4a", 0, 0, 0], ["Ni", "4c", 0.25, 0.25, 0.25], ["Pt", "4d", 0.75, 0.75, 0.75], ["Ga", "4b", 0.5, 0.5, 0.5]], "relaxed_in": "r²SCAN", "starting_structure": "a calculated one from the Open Quantum Materials Database"}, "ground_state": {"method": "r²SCAN", "program": "dft", "energy_above_hull_meV_per_atom": 114, "magnetic_order": "none"}, "notes_on_the_results": {"notes": ["The mean ε₁ first rises through zero at 1.67 eV, but with an ε₂ of 11 that is too damped to count as a plasmon. The lowest zero that is sharp, or has little loss, is the plasmon at 14.59 eV.", "Up to 8 eV, the mean ε₂ of the transitions between bands has local peaks of 15 at 2.2 eV and 17 at 4.5 eV. It is already over 1 at 0.3 eV, the lowest energy that is looked at, so no onset is given. A clear window, in which it stays under 1 just above the plasmon, is looked for only where the plasmon lies under 5 eV.", "Between 0.5 and 5 eV, a small sphere of it in water absorbs with its most prominent peak at 1.63 eV, where its cross-section for each volume is 16 μm² per μm³ and ε is −1.2 + 11i. By 5 eV that cross-section has risen further, to 36. The sphere's plasmon needs ε₁ near −3.5 and a small ε₂."]}, "run_times": {"this_property": ["r²SCAN single point with independent-particle optics (4 atoms, 1,024 k-points, 74 bands, k·p interpolation between the k-points): 46 s on 4 vCPUs (Intel Xeon)."]}}